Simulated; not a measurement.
{"formula": "Zr2ON2", "space_group": "P1", "property": "orbital make-up of the electronic states", "method": {"name": "r²SCAN, with Löwdin's projections of the states", "program": "our DFT code", "known_error": "In our tests on 61 crystals, our DFT code and VASP agreed within 0.05 eV on a centre and 1 point on a share nine times in ten, but another choice of orbitals often changes a share by 10 to 60% of itself, and typically moves a centre by 0.1 eV, or by 0.3 for an early metal's d and 0.7 for a metal's p."}, "notes": ["Our DFT code projects the states on free atoms' orbitals, made orthogonal by Löwdin's method, and our own script averages over energy, so counts and shares are approximate.", "A shell's centre is the mean energy of the middle 80% of its filled states, over all its element's atoms, and its marks are the means around their 10% and 90% points. Its count includes its share of the bonds, so a formally empty shell has one too.", "What a shell has below the lowest energy that is counted, as in the 2s bands of N, O and F, is left out, so its count can be short.", "Energies are from the valence-band top, and states are counted down to −12 eV. A shell may have gaps between its marks, so its centre is a mean and needn't be a level. Weight in a distant band can pull a mark far out, and the centre too.", "The shares of the highest filled and the lowest empty state are means over any states that are degenerate with them. Those within 0.3 eV can differ, since a flatter band nearby can outweigh that state.", "The rest of the states lies in shells that aren't named, such as most elements' outer s, or in no orbital, as between the atoms. Most metals' empty p shells aren't projected on, so their neighbours' counts and shares take in part of that weight.", "The remaining notes are on the crystal's structure and ground state.", "The gap in r²SCAN is typically 20 to 30% too narrow, by our tests."], "structure": {"cell": {"a": 8.761, "b": 8.791, "c": 8.792, "alpha": 109.59, "beta": 109.48, "gamma": 109.22}, "sites": [["Zr", "1a", 0, 0, 0], ["Zr", "1a", 0.0064, 0.5044, 0.5027], ["Zr", "1a", 0.0368, 0.2854, 0.8138], ["Zr", "1a", 0.2151, 0.2425, 0.535], ["Zr", "1a", 0.2419, 0.0328, 0.7836], ["Zr", "1a", 0.2593, 0.5441, 0.2823], ["Zr", "1a", 0.2909, 0.8202, 0.0354], ["Zr", "1a", 0.4684, 0.7853, 0.7483], ["Zr", "1a", 0.4953, 0.5599, 0.0691], ["Zr", "1a", 0.5051, 0.0651, 0.5665], ["Zr", "1a", 0.5304, 0.2753, 0.3072], ["Zr", "1a", 0.7154, 0.7514, 0.5435], ["Zr", "1a", 0.7502, 0.5302, 0.7932], ["Zr", "1a", 0.7606, 0.0516, 0.2936], ["Zr", "1a", 0.7913, 0.3319, 0.0431], ["Zr", "1a", 0.9702, 0.7902, 0.256], ["O", "1a", 0.0163, 0.2624, 0.0598], ["O", "1a", 0.0237, 0.7594, 0.0213], ["O", "1a", 0.2686, 0.4997, 0.5251], ["O", "1a", 0.4834, 0.3163, 0.5491], ["O", "1a", 0.5272, 0.7966, 0.0163], ["O", "1a", 0.5295, 0.0645, 0.8353], ["O", "1a", 0.7661, 0.8088, 0.3312], ["O", "1a", 0.7989, 0.5439, 0.5606], ["N", "1a", 0.027, 0.5778, 0.2982], ["N", "1a", 0.2115, 0.7601, 0.7532], ["N", "1a", 0.2248, 0.9924, 0.5147], ["N", "1a", 0.239, 0.5702, 0.0483], ["N", "1a", 0.28, 0.0764, 0.0576], ["N", "1a", 0.3011, 0.307, 0.821], ["N", "1a", 0.4841, 0.4934, 0.276], ["N", "1a", 0.4897, 0.8053, 0.5173], ["N", "1a", 0.5153, 0.0235, 0.3209], ["N", "1a", 0.7125, 0.5295, 0.0155], ["N", "1a", 0.7174, 0.7687, 0.7971], ["N", "1a", 0.7352, 0.2592, 0.2359], ["N", "1a", 0.7827, 0.2953, 0.7754], ["N", "1a", 0.9771, 0.0006, 0.7359], ["N", "1a", 0.9836, 0.2763, 0.5563], ["N", "1a", 0.9903, 0.0437, 0.25]], "relaxed_in": "r²SCAN", "starting_structure": "a calculated one from the Materials Project"}, "values": {"filled_shells": {"Zr 4d": {"electrons_per_atom": 1.9, "centre_eV": -3.2, "lower_mark_eV": -4.9, "upper_mark_eV": -1.2}, "O 2p": {"electrons_per_atom": 4.9, "centre_eV": -3.97, "lower_mark_eV": -5.1, "upper_mark_eV": -1.7}, "N 2p": {"electrons_per_atom": 4.2, "centre_eV": -2.1, "lower_mark_eV": -3.9, "upper_mark_eV": -0.6}}, "shares_within_0.3_eV_of_the_valence_band_top_percent": {"N 2p": 81, "Zr 4d": 9, "O 2p": 5, "the rest": 4}, "shares_within_0.3_eV_of_the_conduction_band_bottom_percent": {"Zr 4d": 90, "N 2p": 6, "O 2p": 2, "the rest": 2}, "shares_of_the_highest_filled_state_percent": {"N 2p": 87, "Zr 4d": 7, "O 2p": 2, "the rest": 4}, "shares_of_the_lowest_empty_state_percent": {"Zr 4d": 92, "N 2p": 5, "O 2p": 1, "the rest": 1}}, "ground_state": {"method": "r²SCAN", "program": "our DFT code", "energy_above_hull_meV_per_atom": 0, "magnetic_order": "none"}, "run_times": {"this_property": ["Our DFT code, r²SCAN single point with density of states (40 atoms, 4×4×4 k-mesh, 8×8×8 k-mesh for the density of states): 14 min on 16 vCPUs (AMD EPYC)."]}}